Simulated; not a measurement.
{"formula": "Li6MoN4", "space_group": "P4_2/nmc", "property": "elastic stiffness", "method": {"name": "r²SCAN, from the stresses under strains of about 1% with the atoms relaxed, at 0 K", "program": "dft", "known_error": "In our tests of r²SCAN on semiconductors and insulators without moments, the bulk modulus was typically 6% from the measured one (167 crystals), and the shear modulus 4%, mostly too high (57)."}, "notes": ["The constants are the independent ones, in Voigt's notation, with x along a and y in the plane of a and b.", "The first three moduli are a polycrystal's, as Hill's means of Reuss's and Voigt's bounds, and they give the sound speeds and the Debye temperature. The hydrostatic bulk modulus is a single crystal's, in the limit of zero pressure. The minimum conductivity is Cahill's estimate of what vibrations alone would carry in the same solid fully disordered, at high temperature, and isn't the crystal's.", "An elastically stable crystal can still have unstable vibrations.", "The remaining notes are on the crystal's structure and ground state.", "The gap in r²SCAN is typically 20 to 30% too narrow, by our tests."], "values": {"bulk_modulus_GPa": 89.1, "shear_modulus_GPa": 72.6, "young_modulus_GPa": 171, "poisson_ratio": 0.18, "elastically_stable": true, "elastic_constants_GPa": {"C11": 194, "C12": 51.5, "C13": 36.6, "C33": 168, "C44": 69.5, "C66": 81.2}, "density_g_per_cm3": 3.0, "hydrostatic_bulk_modulus_GPa": 88.6, "bulk_modulus_bounds_GPa": [88.6, 89.5], "shear_modulus_bounds_GPa": [72.4, 72.8], "universal_anisotropy_index": 0.04, "bulk_over_shear_modulus": 1.23, "young_moduli_along_x_y_z_GPa": [176, 176, 157], "linear_compressibilities_along_x_y_z_per_TPa": [3.41, 3.41, 4.45], "longitudinal_sound_speed_km_per_s": 7.88, "transverse_sound_speed_km_per_s": 4.92, "mean_sound_speed_km_per_s": 5.42, "debye_temperature_K": 756, "minimum_lattice_thermal_conductivity_W_per_m_K": 2.2}, "structure": {"origin_choice": 2, "cell": {"a": 6.632, "c": 4.881}, "sites": [["Li", "4d", 0.25, 0.25, 0.17], ["Li", "8f", 0.5363, 0.4637, 0.25], ["Mo", "2a", 0.75, 0.25, 0.75], ["N", "8g", 0.25, 0.5086, 0.4486]], "relaxed_in": "r²SCAN", "starting_structure": "a calculated one from the Materials Project"}, "ground_state": {"method": "r²SCAN", "program": "dft", "energy_above_hull_meV_per_atom": 0, "magnetic_order": "none"}, "run_times": {"this_property": ["r²SCAN relaxation in a fixed cell for the elastic constants, 5 runs (22 atoms, 90 k-points): from 11 s to 13 s (both of those: 5 steps) on 16 vCPUs (AMD EPYC), summing to 57 s."]}}